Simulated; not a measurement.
{"formula": "Fe3Al2Si3", "space_group": "P-1", "property": "phonon spectrum", "method": {"name": "harmonic phonons by finite displacements in r²SCAN", "program": "The DFT code for the forces and phonopy 4.13 for the interpolation, with our own scripts for the force constants and sums", "known_error": "In our tests of r²SCAN on insulators without moments, the highest optical frequency at Γ, without any longitudinal shift, was typically 1.3% from the measured one (91 crystals) and the entropy at 298 K 1.2% (62), with nine in ten within about 6 and 4%, but one soft polar mode was 30% too low."}, "notes": ["The force constants are from frozen waves at 8 distinct wavevectors, on a superlattice that is at least 9 Å across.", "The LO–TO splitting is from Born charges and ε∞ found by perturbation theory with r²SCAN.", "On a superlattice under 10 Å across the displacements may be off by 5% or more, since it has few of the long waves on which they rest.", "The sums over the modes are given whether or not the crystal survives to each temperature, and leave out anharmonicity and thermal expansion.", "An instability between the calculated wavevectors could be missed, as could a weak one to a uniform strain.", "The Debye temperature is that of a Debye spectrum with the same mean frequency, and can lie far from the usual one, which rests on the sound waves.", "The dispersion's lines are in the reciprocal axes of the conventional cell, and run from Γ up to the wave that doubles the primitive cell. A point with * is interpolated, which is least sure for the lowest branches, and can make a real mode imaginary. At ζ = 0 the longitudinal modes have their shift for that direction. On a superlattice under 10 Å across, a low mode with * can be off by half or more, as one was in our test of HfVGe.", "Wavevectors q are in the reciprocal axes of the conventional cell.", "The remaining notes are on the crystal's structure and ground state.", "In an intermetallic compound, boride, carbide or silicide of a transition metal, the gap in r²SCAN can be too wide as well as too narrow."], "values": {"has_imaginary_modes": false, "highest_frequency_cm-1": 601, "optical_frequencies_at_gamma_cm-1": [129, 178, 188, 196, 200, 211, 221, 231, 231, 233, 244, 246, 252, 262, 268, 269, 277, 280, 291, 293, 305, 310, 318, 319, 326, 329, 333, 346, 352, 353, 360, 368, 388, 393, 398, 402, 408, 419, 427, 456, 472, 485, 492, 497, 601], "frequencies_at_zone_boundary_cm-1": {"q = (0, 0, 1/2)": [104, 112, 116, 126, 158, 176, 191, 198, 198, 218, 221, 232, 233, 246, 254, 258, 261, 264, 273, 277, 280, 294, 295, 303, 304, 308, 312, 320, 332, 340, 341, 347, 350, 361, 371, 390, 400, 403, 410, 414, 430, 435, 471, 476, 490, 499, 513, 601], "q = (0, 1/2, 0)": [117, 120, 133, 143, 152, 173, 196, 198, 211, 218, 218, 230, 236, 242, 243, 249, 259, 265, 268, 277, 279, 290, 294, 298, 306, 319, 326, 333, 337, 337, 344, 346, 361, 366, 378, 383, 390, 393, 400, 417, 431, 438, 455, 473, 504, 504, 507, 599], "q = (0, 1/2, 1/2)": [119, 136, 144, 154, 171, 173, 184, 192, 203, 212, 219, 226, 233, 248, 251, 255, 265, 266, 273, 274, 280, 286, 296, 298, 306, 316, 319, 325, 330, 336, 343, 346, 349, 366, 367, 394, 395, 397, 409, 413, 423, 439, 461, 475, 495, 499, 527, 598], "q = (1/2, 0, 1/2)": [121, 130, 158, 166, 176, 191, 197, 198, 207, 211, 228, 232, 242, 242, 243, 251, 260, 269, 272, 279, 287, 295, 307, 307, 310, 313, 321, 328, 338, 344, 350, 351, 355, 369, 373, 375, 396, 398, 410, 414, 427, 436, 458, 487, 494, 504, 512, 534], "q = (1/2, 1/2, 1/2)": [129, 150, 174, 179, 184, 191, 201, 203, 213, 215, 222, 230, 234, 238, 240, 252, 260, 264, 268, 277, 279, 287, 296, 298, 312, 318, 321, 323, 330, 340, 349, 355, 362, 374, 376, 391, 394, 406, 416, 418, 418, 434, 457, 466, 496, 511, 516, 536], "q = (1/2, 1/2, 0)": [131, 149, 168, 175, 187, 190, 193, 203, 207, 208, 227, 228, 232, 238, 244, 255, 259, 262, 265, 277, 280, 284, 295, 299, 310, 315, 328, 335, 336, 348, 355, 362, 365, 365, 381, 382, 398, 406, 406, 413, 418, 440, 457, 463, 494, 513, 522, 531], "q = (1/2, 0, 0)": [135, 135, 162, 171, 179, 181, 188, 199, 207, 216, 224, 234, 234, 239, 246, 256, 264, 267, 273, 282, 293, 296, 300, 304, 307, 319, 327, 334, 336, 340, 346, 350, 356, 357, 364, 376, 381, 404, 413, 419, 434, 439, 454, 485, 500, 504, 514, 531]}, "dispersion_cm-1": {"(ζ, 0, 0)": {"ζ = 0": [0, 0, 0, 129, 178, 191, 196, 200, 211, 229, 231, 233, 237, 244, 252, 253, 262, 268, 273, 277, 281, 291, 293, 307, 310, 318, 319, 326, 332, 344, 346, 352, 353, 364, 368, 388, 396, 402, 408, 411, 419, 453, 456, 472, 492, 497, 498, 601], "ζ = 1/4*": [92, 94, 133, 147, 173, 180, 183, 210, 215, 220, 228, 232, 240, 242, 248, 250, 257, 269, 272, 282, 287, 294, 298, 310, 312, 316, 322, 326, 335, 341, 346, 352, 354, 361, 371, 378, 382, 403, 412, 420, 432, 437, 456, 478, 491, 502, 505, 576], "ζ = 1/2": [135, 135, 162, 171, 179, 181, 188, 199, 207, 216, 224, 234, 234, 239, 246, 256, 264, 267, 273, 282, 293, 296, 300, 304, 307, 319, 327, 334, 336, 340, 346, 350, 356, 357, 364, 376, 381, 404, 413, 419, 434, 439, 454, 485, 500, 504, 514, 531]}, "(0, ζ, 0)": {"ζ = 0": [0, 0, 0, 129, 178, 188, 196, 200, 211, 231, 231, 233, 233, 244, 248, 252, 263, 268, 277, 277, 280, 291, 293, 306, 310, 319, 319, 326, 331, 334, 346, 352, 360, 368, 372, 388, 398, 402, 408, 411, 419, 456, 463, 472, 492, 495, 502, 601], "ζ = 1/4*": [63, 73, 114, 139, 163, 183, 187, 200, 212, 217, 221, 233, 236, 241, 250, 255, 263, 266, 272, 279, 284, 289, 294, 305, 309, 315, 321, 326, 331, 335, 347, 358, 361, 364, 375, 382, 395, 398, 401, 415, 420, 452, 456, 475, 496, 501, 505, 600], "ζ = 1/2": [117, 120, 133, 143, 152, 173, 196, 198, 211, 218, 218, 230, 236, 242, 243, 249, 259, 265, 268, 277, 279, 290, 294, 298, 306, 319, 326, 333, 337, 337, 344, 346, 361, 366, 378, 383, 390, 393, 400, 417, 431, 438, 455, 473, 504, 504, 507, 599]}, "(0, 0, ζ)": {"ζ = 0": [0, 0, 0, 129, 181, 191, 196, 200, 211, 221, 231, 233, 233, 244, 250, 252, 263, 268, 270, 277, 286, 291, 293, 305, 310, 318, 319, 326, 329, 333, 346, 352, 354, 365, 368, 388, 396, 399, 408, 415, 419, 456, 457, 472, 492, 495, 516, 601], "ζ = 1/4*": [58, 63, 100, 130, 166, 173, 191, 200, 216, 219, 226, 230, 241, 248, 249, 259, 262, 265, 268, 278, 286, 291, 291, 303, 309, 313, 314, 325, 327, 336, 344, 352, 354, 358, 370, 391, 394, 404, 410, 415, 421, 444, 469, 473, 491, 497, 515, 601], "ζ = 1/2": [104, 112, 116, 126, 158, 176, 191, 198, 198, 218, 221, 232, 233, 246, 254, 258, 261, 264, 273, 277, 280, 294, 295, 303, 304, 308, 312, 320, 332, 340, 341, 347, 350, 361, 371, 390, 400, 403, 410, 414, 430, 435, 471, 476, 490, 499, 513, 601]}}, "density_of_states": {"bin_width_cm-1": 40, "percent_of_modes": [0, 0, 2, 5, 8, 12, 15, 13, 13, 10, 9, 4, 6, 1, 1, 0]}, "mean_frequency_cm-1": 313, "mean_frequency_by_element_cm-1": {"Fe": 279, "Al": 313, "Si": 346}, "debye_temperature_of_the_mean_frequency_K": 600, "widest_gap_cm-1": 0, "zero_point_energy_meV_per_atom": 58.1, "vibrational_free_energy_meV_per_atom": {"50 K": 58, "100 K": 57, "200 K": 50, "298 K": 34, "600 K": -51, "1000 K": -222}, "vibrational_entropy_J_per_K_mol_atoms": {"50 K": 0.4, "100 K": 3.1, "200 K": 11.4, "298 K": 18.8, "600 K": 34.5, "1000 K": 46.8}, "isochoric_heat_capacity_J_per_K_mol_atoms": {"50 K": 1.4, "100 K": 7.3, "200 K": 16.6, "298 K": 20.5, "600 K": 23.7, "1000 K": 24.5}, "isochoric_specific_heat_at_298_K_J_per_g_K": 0.535, "mean_on_site_force_constant_N_per_m": {"Fe": 281, "Al": 177, "Si": 219}, "rms_displacement_along_one_axis_at_298_K_Å": {"Fe": 0.053, "Al": 0.073, "Si": 0.063}, "rms_displacement_along_one_axis_at_0_K_Å": {"Fe": 0.035, "Al": 0.049, "Si": 0.045}, "rms_displacement_by_axis_at_298_K_Å": {"Fe": {"a": 0.054, "b": 0.052, "c": 0.052}, "Al": {"a": 0.069, "b": 0.067, "c": 0.08}, "Si": {"a": 0.062, "b": 0.065, "c": 0.063}}}, "measured": ["Measured: Debye temperature 640 K (polycrystal, 98% dense, from elastic constants, from ultrasonic sound velocities)."], "structure": {"cell": {"a": 4.561, "b": 6.27, "c": 7.392, "alpha": 101.84, "beta": 106.79, "gamma": 100.59}, "sites": [["Fe", "2i", 0.0392, 0.2913, 0.4143], ["Fe", "2i", 0.1345, 0.3181, 0.0569], ["Fe", "2i", 0.3645, 0.028, 0.2328], ["Al", "2i", 0.0505, 0.6443, 0.272], ["Al", "2i", 0.4135, 0.6749, 0.0511], ["Si", "2i", 0.1802, 0.9771, 0.8876], ["Si", "2i", 0.2752, 0.0411, 0.5322], ["Si", "2i", 0.4582, 0.587, 0.6521]], "relaxed_in": "r²SCAN", "starting_structure": "a measured one from the Crystallography Open Database"}, "ground_state": {"method": "r²SCAN", "program": "dft", "energy_above_hull_meV_per_atom": 0, "magnetic_order": "none"}, "notes_on_the_results": {"notes": ["The optical frequencies at Γ are without the shift of the longitudinal modes, which takes none above the highest.", "The zone's boundary is listed only where a wave doubles the cell. The softest mode there has 41% of its kinetic energy on Fe, 32% on Al and 27% on Si. Al moves furthest.", "The spectrum has no gap wider than 6 cm⁻¹."]}, "run_times": {"this_property": ["r²SCAN single point, 217 runs: from 23 s (16 atoms, 360 k-points) to 2.6 min (32 atoms, 180 k-points) on 16 vCPUs, summing to 3.8 h.", "r²SCAN DFPT permittivity and Born charges with their ground state (16 atoms, 240 k-points, further k-points of its own for the field's response): 97 s on 16 vCPUs (AMD EPYC).", "phonopy, phonon spectrum and thermal properties from given force constants (16 atoms): 8 s on 4 vCPUs (AMD EPYC).", "phonopy, phonon density of states from given force constants (16 atoms): 4 s on 4 vCPUs (AMD EPYC).", "phonopy, phonon dispersion from given force constants (16 atoms): 2 s on 4 vCPUs (AMD EPYC).", "Together these used 61 vCPU-hours."]}}